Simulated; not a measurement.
{"formula": "Ca4Al6O12Te", "space_group": "I-43m", "property": "spin–orbit splittings at the band edges", "method": {"name": "r²SCAN with spin–orbit coupling", "program": "dft", "known_error": "In our tests on 11 semiconductors with no atom heavier than tellurium, r²SCAN's split-off energies were typically 5% under the measured ones (in Carrier and Wei, arXiv:cond-mat/0403409), while its gaps are usually too narrow, and its spin splittings have had only one test against measurement (Sakano et al., arXiv:1205.3005)."}, "notes": ["The bands, and so the gap, were made self-consistent with spin–orbit coupling, with no atom moved.", "The remaining notes are on the crystal's structure and ground state.", "The gap in r²SCAN is typically 20 to 30% too narrow, by our tests.", "With spin–orbit coupling a gap in r²SCAN is usually too narrow, so it needn't be nearer the real one than the gap without."], "values": {"r²SCAN_gap_without_the_coupling_eV": 3.67, "r²SCAN_gap_with_the_coupling_eV": 3.48, "valence_top_at": "Γ", "conduction_bottom_at": "Γ", "valence_split_off_energy_eV": 0.59, "valence_spin_splitting_meV": 0, "conduction_spin_splitting_meV": 0, "conduction_spin_splitting_coefficient_α_eV_Å": "under 0.05"}, "structure": {"cell": {"a": 9.16}, "sites": [["Ca", "8c", 0.1968, 0.1968, 0.1968], ["Al", "12d", 0.25, 0.5, 0], ["O", "24g", 0.1504, 0.1504, 0.4372], ["Te", "2a", 0, 0, 0]], "relaxed_in": "r²SCAN", "starting_structure": "a calculated one from the Materials Project"}, "ground_state": {"method": "r²SCAN", "program": "dft", "energy_above_hull_meV_per_atom": 0, "magnetic_order": "none"}, "notes_on_the_results": {"notes": ["Without the coupling, the valence edge at N has three levels within 156 meV. With it, the second pair of levels there lies 97 meV lower than the first, and the third 650 meV lower. That fits one threefold level which the crystal field has split, with a split-off energy of 590 meV, though the levels' orbitals weren't examined.", "Without the coupling, the conduction edge isn't a threefold level that lies clear of the other bands, so it gets no split-off energy.", "Spins at the valence edge: the band's two branches lie within 1 meV of each other. At Γ the level is fourfold, or nearly, so no one Rashba coefficient describes it.", "Spins at the conduction edge: the band's two branches lie within 1 meV of each other. Near Γ they have no splitting that is linear in k, or one with a coefficient under 0.05 eV Å."]}, "run_times": {"this_property": ["r²SCAN+SOC single point with band energies (23 atoms, 3×3×3 k-mesh, with a search for the band edges): 3.4 min on 16 vCPUs (Intel Xeon)."]}}